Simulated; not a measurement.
{"formula": "InAl3Sb4", "space_group": "P-43m", "property": "core-level binding energy in X-ray photoemission", "of": {"line": "In 3d5/2"}, "method": {"name": "HSE06 without the valence electrons' spin–orbit coupling, with a core electron taken out of one atom in a supercell of 32 atoms, and the valence electrons relaxed (ΔSCF)", "program": "dft", "known_error": "In our tests without moments, this calculation in HSE06 put 15 measured lines of elements past Ti too low by 0.4 to 2.8 eV, so only differences between one element's crystals should be set against measurements."}, "notes": ["The hole leaves the supercell charged. The DFT code adds 0.19 eV for its periodic images, with the electrons' permittivity of 11.0 that it gives in r²SCAN.", "Counted from the valence band's top, an energy tells as much of that top as of the atom's charge, and a spectrum that is counted from the Fermi level would lie higher.", "If the valence band's top is mainly of the p states of Sb, spin–orbit coupling would raise it, and the energy with it, by tenths of an eV.", "The energies are the calculation's own, with no measured line to set their scale. In the supercell, the DFT code's search for a lower state of the electrons was off. Satellites, vibrations and surfaces are left out.", "The remaining notes are on the crystal's structure and ground state.", "Without spin–orbit coupling, a narrow gap in r²SCAN+rVV10 of a compound of Sb, Te, Hg or Tl can be too wide as well as too narrow.", "With spin–orbit coupling a gap in r²SCAN+rVV10 is usually too narrow, so it needn't be nearer the real one than the gap without."], "values": {"binding_energy_from_the_valence_band_top_eV": 441.3, "counted_from": "the valence band's top"}, "structure": {"cell": {"a": 6.245}, "sites": [["In", "1a", 0, 0, 0], ["Al", "3c", 0, 0.5, 0.5], ["Sb", "4e", 0.2582, 0.2582, 0.2582]], "relaxed_in": "r²SCAN+rVV10", "starting_structure": "an ordered model of a disordered alloy, made by putting other elements into a structure from the Materials Project or the Crystallography Open Database and relaxing it with the learned potential PET-OMat"}, "ground_state": {"method": "r²SCAN+rVV10", "program": "dft", "energy_above_hull_meV_per_atom": 6, "magnetic_order": "none"}, "notes_on_the_results": {"notes": ["The same calculation in plain r²SCAN gives 443.84 eV. Part of that difference is the core's own, and alike in all of the element's crystals."]}, "run_times": {"this_property": ["HSE06 single point (8 atoms, 32 k-points): 12 s on 16 vCPUs (AMD EPYC).", "r²SCAN DFPT permittivity and Born charges with their ground state (8 atoms, 128 k-points, 128-point k-mesh for the density and further k-points of its own for the field's response): 10 s on 16 vCPUs (AMD EPYC).", "pydefect, image-charge correction: 2 s on 4 vCPUs (Intel Xeon).", "HSE06 ΔSCF core-level binding energy from a ground state and a spin-polarised core-hole run (32 atoms, 2×2×2 k-mesh): 8.2 min on 16 vCPUs (AMD EPYC).", "r²SCAN+rVV10 single point (8 atoms, 32 k-points): 6 s on 4 vCPUs (AMD EPYC).", "r²SCAN single point (8 atoms, 32 k-points): 6 s on 4 vCPUs (AMD EPYC).", "r²SCAN ΔSCF core-level binding energy from a ground state and a spin-polarised core-hole run (32 atoms, 2×2×2 k-mesh): 21 s on 16 vCPUs (AMD EPYC).", "Together these used 2.4 vCPU-hours."]}}